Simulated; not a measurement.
{"material": "β-In₀.₅Ga₁.₅O₃/β-Al₀.₂₅In₀.₂₅Ga₁.₅O₃ on β-Al₀.₂₅In₀.₂₅Ga₁.₅O₃(−201)", "family": "junctions of β-Ga₂O₃'s alloys", "design": {"substrate": "beta-Al0.25In0.25Ga1.5O3", "face": "-201", "first": "beta-In0.5Ga1.5O3", "second": "beta-Al0.25In0.25Ga1.5O3"}, "junction": "β-In₀.₅Ga₁.₅O₃/β-Al₀.₂₅In₀.₂₅Ga₁.₅O₃ on β-Al₀.₂₅In₀.₂₅Ga₁.₅O₃(−201)", "structure": "β-gallia", "substrate": "β-Al₀.₂₅In₀.₂₅Ga₁.₅O₃", "face": "(−201)", "method": {"program": "dft", "version": "0.2.0 for most permittivities and relaxations of superlattices", "settings": "PAW at 520 eV. Each layer is relaxed in r²SCAN as a strained bulk crystal. Its band edges are those of a dielectric-dependent hybrid, which is PBE0 with its share of exact exchange set once to the inverse of the layer's electronic permittivity in r²SCAN. r²SCAN adds the shifts from a finer k-mesh and from spin–orbit coupling. The potentials at the atoms of an r²SCAN superlattice line up the two layers, whose middles are held while the interfaces relax, and the barriers are the mean of its two interfaces'."}, "check_against_measurements": {"summary": "The barrier for electrons was compared with 10 measured junctions of β-(Al,Ga)₂O₃ on β-Ga₂O₃ (Bhuiyan et al., 2020, 2021 and 2023; Wakabayashi et al., 2018), each a valence offset from photoemission plus measured gaps, with up to 52% Al, which was rounded to eighths. Its mean error was 0.07 eV in a value and 0.12 eV in a change between two junctions, but nine of the ten come from one laboratory and are uncertain by 0.15 to 0.2 eV, and four are on (100), which isn't offered here since its calculated value depends by up to 0.2 eV on where the alloy's cell is cut. The barrier for holes, on which the type of alignment rests, failed its check, and the face's effect, alloys with In or more Al, other substrates and the gaps are unchecked.", "properties": {"barrier for electrons": {"bar": "met", "least_change_taken_as_resolved": "0.2 eV"}}, "failed": {"barrier for holes": "an error in a change of 0.133 eV, against a bar of 0.06 and 0.125 for predicting no change"}}, "warnings": "An alloy is one small ordered cell, the interfaces are undoped, and the atoms don't vibrate. Whether a layer could be grown, or would relax its strain, separate or take another structure, is untested.", "definitions": "The barrier for electrons is the second layer's conduction edge less the first's, and that for holes is the first's valence edge less the second's. Of the four methods, the last is the result, and the only one that the check against measurements speaks of. The substrate only sets the lattice in the plane. Strain is positive under tension, against a lattice that in an alloy is interpolated linearly between calculated ones.", "barriers_from_the_first_layer_into_the_second_eV": {"r²SCAN": {"electrons": 0.206, "holes": 0.096}, "HSE06": {"electrons": 0.204, "holes": 0.096}, "dielectric-dependent hybrid": {"electrons": 0.24, "holes": 0.157}, "that hybrid with spin–orbit coupling": {"electrons": 0.24, "holes": 0.157}}, "calculated_alignment": "straddling (type I)", "layers": [{"material": "β-In₀.₅Ga₁.₅O₃", "is_an_ordered_model_of_an_alloy": true, "strains_along_the_cell_vectors_in_the_plane_percent": [-2.16, -2.01], "principal_strains_in_the_plane_percent": [-2.16, -2.01], "strain_along_the_growth_percent": 2.13, "mean_bonds_A": {"In–O": 2.136, "Ga–O": 2.013, "Ga–O in tetrahedra": 1.843}, "electronic_permittivity_r2scan": 3.83, "share_of_exact_exchange": 0.261, "orbitals_of_the_edges_r2scan": {"valence": {"O 2p": 0.978, "Ga 4p": 0.008, "Ga 3d": 0.005}, "conduction": {"O 2s": 0.3, "O 2p": 0.025, "In 5s": 0.193, "Ga 4s": 0.463, "Ga 4p": 0.014}}, "gap_eV": {"r²SCAN": 2.602, "HSE06": 3.722, "dielectric-dependent hybrid": 4.55, "that hybrid with spin–orbit coupling": 4.552}, "structure_before_relaxing_A": {"symbols": ["O", "O", "O", "O", "O", "O", "O", "O", "O", "O", "O", "O", "In", "Ga", "In", "Ga", "Ga", "Ga", "Ga", "Ga"], "cell": [[14.927203, 0.0, 0.0], [0.0, 3.07, 0.0], [3.542509, 0.0, 4.829382]], "positions": [[3.351131, 0.0, 1.047976], [10.814732, 1.535, 1.047976], [13.243566, 0.0, 1.062464], [5.779965, 1.535, 1.062464], [8.342657, 0.0, 1.279786], [15.806259, 1.535, 1.279786], [10.127054, 0.0, 3.549596], [2.663453, 1.535, 3.549596], [5.226146, 0.0, 3.766918], [12.689747, 1.535, 3.766918], [15.118581, 0.0, 3.781406], [7.65498, 1.535, 3.781406], [5.096504, 0.0, 0.028976], [12.560105, 1.535, 0.028976], [13.373208, 0.0, 4.800406], [5.909607, 1.535, 4.800406], [14.947621, 0.0, 1.859312], [7.484019, 1.535, 1.859312], [3.522091, 0.0, 2.97007], [10.985693, 1.535, 2.97007]]}, "structure_after_relaxing_A": {"symbols": ["O", "O", "O", "O", "O", "O", "O", "O", "O", "O", "O", "O", "In", "Ga", "In", "Ga", "Ga", "Ga", "Ga", "Ga"], "cell": [[14.927203, 0.0, 0.0], [0.0, 3.07, 0.0], [3.456146, 0.0, 4.870047]], "positions": [[3.189949, 0.0, 1.10625], [10.934933, 1.535, 1.045857], [13.311679, 0.0, 0.990939], [5.732944, 1.535, 1.265336], [8.221603, 0.0, 1.382557], [15.736008, 1.535, 1.312527], [10.161746, 0.0, 3.48749], [2.647341, 1.535, 3.55752], [5.07167, -0.0, 3.879108], [12.650405, 1.535, 3.604711], [15.1934, 0.0, 3.763797], [7.448416, 1.535, 3.82419], [5.086478, -0.0, 0.016636], [12.692274, 1.535, -0.034854], [13.296871, 0.0, 4.853411], [5.691075, 1.535, 4.904901], [14.921895, 0.0, 1.904071], [7.388803, 1.535, 1.982031], [3.461454, 0.0, 2.965976], [10.994546, 1.535, 2.888016]]}}, {"material": "β-Al₀.₂₅In₀.₂₅Ga₁.₅O₃", "is_an_ordered_model_of_an_alloy": true, "strains_along_the_cell_vectors_in_the_plane_percent": [0.0, 0.0], "principal_strains_in_the_plane_percent": [0.0, 0.0], "strain_along_the_growth_percent": 0.0, "mean_bonds_A": {"In–O": 2.139, "Al–O": 1.954, "Ga–O": 2.01, "Ga–O in tetrahedra": 1.847}, "electronic_permittivity_r2scan": 3.71, "share_of_exact_exchange": 0.27, "orbitals_of_the_edges_r2scan": {"valence": {"O 2p": 0.985, "Ga 3d": 0.011}, "conduction": {"O 2s": 0.303, "O 2p": 0.036, "In 5s": 0.122, "Al 3s": 0.038, "Ga 4s": 0.486, "Ga 4p": 0.013}}, "gap_eV": {"r²SCAN": 2.905, "HSE06": 4.022, "dielectric-dependent hybrid": 4.948, "that hybrid with spin–orbit coupling": 4.949}, "structure_before_relaxing_A": {"symbols": ["O", "O", "O", "O", "O", "O", "O", "O", "O", "O", "O", "O", "In", "Al", "Ga", "Ga", "Ga", "Ga", "Ga", "Ga"], "cell": [[14.927203, 0.0, 0.0], [0.0, 3.07, 0.0], [3.448167, 0.0, 4.71088]], "positions": [[3.330658, 0.0, 1.022261], [10.79426, 1.535, 1.022261], [13.222811, 0.0, 1.036394], [5.75921, 1.535, 1.036394], [8.317657, 0.0, 1.248383], [15.781258, 1.535, 1.248383], [10.057713, 0.0, 3.462497], [2.594112, 1.535, 3.462497], [5.152559, 0.0, 3.674486], [12.61616, 1.535, 3.674486], [15.044712, 0.0, 3.688619], [7.58111, 1.535, 3.688619], [5.095938, 0.0, 0.028265], [12.559539, 1.535, 0.028265], [13.279432, 0.0, 4.682614], [5.815831, 1.535, 4.682614], [14.911299, 0.0, 1.813689], [7.447697, 1.535, 1.813689], [3.464071, 0.0, 2.897191], [10.927672, 1.535, 2.897191]]}, "structure_after_relaxing_A": {"symbols": ["O", "O", "O", "O", "O", "O", "O", "O", "O", "O", "O", "O", "In", "Al", "Ga", "Ga", "Ga", "Ga", "Ga", "Ga"], "cell": [[14.927203, 0.0, 0.0], [0.0, 3.07, 0.0], [3.472715, 0.0, 4.71103]], "positions": [[3.176659, -0.0, 1.067377], [10.917996, 1.535, 0.97317], [13.200905, -0.0, 0.967886], [5.86735, 1.535, 1.168017], [8.437297, 0.0, 1.248886], [15.684191, 1.535, 1.267164], [10.265239, 0.0, 3.389681], [2.512926, 1.535, 3.514893], [5.012165, -0.0, 3.726962], [12.737675, 1.535, 3.675811], [15.110143, 0.0, 3.694786], [7.47471, 1.535, 3.644826], [5.102785, -0.0, 0.001193], [12.561932, 1.535, -0.004019], [13.391003, 0.0, 4.691], [5.689195, 1.535, 4.706026], [14.83737, -0.0, 1.828343], [7.560993, 1.535, 1.789175], [3.347508, -0.0, 2.93122], [11.111134, 1.535, 2.827907]]}}], "superlattice": {"thicknesses_A": {"β-Al₀.₂₅In₀.₂₅Ga₁.₅O₃": 14.1, "β-In₀.₅Ga₁.₅O₃": 14.6}, "atoms_held": [1, 4, 7, 10, 13, 16, 19, 22, 25, 28, 31, 34, 37, 40, 43, 46, 49, 52, 55, 58, 61, 64, 67, 70, 73, 76, 79, 82, 85, 88, 91, 94, 97, 100, 103, 106, 109, 112, 115, 118], "structure_before_relaxing_A": {"symbols": ["O", "O", "O", "O", "O", "O", "O", "O", "O", "O", "O", "O", "O", "O", "O", "O", "O", "O", "O", "O", "O", "O", "O", "O", "O", "O", "O", "O", "O", "O", "O", "O", "O", "O", "O", "O", "In", "In", "In", "Al", "Al", "Al", "Ga", "Ga", "Ga", "Ga", "Ga", "Ga", "Ga", "Ga", "Ga", "Ga", "Ga", "Ga", "Ga", "Ga", "Ga", "Ga", "Ga", "Ga", "O", "O", "O", "O", "O", "O", "O", "O", "O", "O", "O", "O", "O", "O", "O", "O", "O", "O", "O", "O", "O", "O", "O", "O", "O", "O", "O", "O", "O", "O", "O", "O", "O", "O", "O", "O", "In", "In", "In", "Ga", "Ga", "Ga", "In", "In", "In", "Ga", "Ga", "Ga", "Ga", "Ga", "Ga", "Ga", "Ga", "Ga", "Ga", "Ga", "Ga", "Ga", "Ga", "Ga"], "cell": [[14.927203, 0.0, 0.0], [0.0, 3.07, 0.0], [5.85938, 0.0, 28.743231]], "positions": [[3.176659, 0.0, 1.067377], [6.649374, 0.0, 5.778407], [10.122089, 0.0, 10.489437], [10.917996, 1.535, 0.97317], [14.390711, 1.535, 5.6842], [2.936223, 1.535, 10.39523], [13.200905, 0.0, 0.967886], [1.746417, 0.0, 5.678916], [5.219132, 0.0, 10.389946], [5.86735, 1.535, 1.168017], [9.340065, 1.535, 5.879047], [12.81278, 1.535, 10.590077], [8.437297, 0.0, 1.248886], [11.910012, 0.0, 5.959916], [15.382727, 0.0, 10.670946], [0.756988, 1.535, 1.267164], [4.229703, 1.535, 5.978194], [7.702418, 1.535, 10.689224], [10.265239, 0.0, 3.389681], [13.737954, 0.0, 8.100711], [17.210669, 0.0, 12.811741], [2.512926, 1.535, 3.514893], [5.985641, 1.535, 8.225923], [9.458356, 1.535, 12.936953], [5.012165, 0.0, 3.726962], [8.48488, 0.0, 8.437992], [11.957595, 0.0, 13.149022], [12.737675, 1.535, 3.675811], [16.21039, 1.535, 8.386841], [4.755902, 1.535, 13.097871], [15.110143, 0.0, 3.694786], [3.655655, 0.0, 8.405816], [7.12837, 0.0, 13.116846], [7.47471, 1.535, 3.644826], [10.947425, 1.535, 8.355856], [14.42014, 1.535, 13.066886], [5.102785, 0.0, 0.001193], [8.5755, 0.0, 4.712223], [12.048215, 0.0, 9.423253], [18.421312, 1.535, 28.739212], [1.107444, 1.535, 4.707011], [4.580159, 1.535, 9.418041], [13.391003, 0.0, 4.691], [1.936515, 0.0, 9.40203], [5.40923, 0.0, 14.11306], [5.689195, 1.535, 4.706026], [9.16191, 1.535, 9.417056], [12.634625, 1.535, 14.128086], [14.83737, 0.0, 1.828343], [3.382882, 0.0, 6.539373], [6.855597, 0.0, 11.250403], [7.560993, 1.535, 1.789175], [11.033708, 1.535, 6.500205], [14.506423, 1.535, 11.211235], [3.347508, 0.0, 2.93122], [6.820223, 0.0, 7.64225], [10.292938, 0.0, 12.35328], [11.111134, 1.535, 2.827907], [14.583849, 1.535, 7.538937], [3.129361, 1.535, 12.249967], [13.608094, 0.0, 15.23934], [17.06424, 0.0, 20.109387], [5.593183, 0.0, 24.979434], [6.425875, 1.535, 15.178947], [9.882021, 1.535, 20.048994], [13.338167, 1.535, 24.919041], [8.802621, 0.0, 15.124029], [12.258767, 0.0, 19.994076], [15.714913, 0.0, 24.864123], [16.151089, 1.535, 15.398426], [4.680032, 1.535, 20.268473], [8.136178, 1.535, 25.13852], [3.712545, 0.0, 15.515647], [7.168691, 0.0, 20.385694], [10.624837, 0.0, 25.255741], [11.22695, 1.535, 15.445617], [14.683096, 1.535, 20.315664], [18.139242, 1.535, 25.185711], [5.652688, 0.0, 17.62058], [9.108834, 0.0, 22.490627], [12.56498, 0.0, 27.360674], [13.065486, 1.535, 17.69061], [16.521632, 1.535, 22.560657], [19.977778, 1.535, 27.430704], [15.489815, 0.0, 18.012198], [18.945961, 0.0, 22.882245], [7.474904, 0.0, 27.752292], [8.141347, 1.535, 17.737801], [11.597493, 1.535, 22.607848], [15.053639, 1.535, 27.477895], [10.684342, 0.0, 17.896887], [14.140488, 0.0, 22.766934], [17.596634, 0.0, 27.636981], [17.866561, 1.535, 17.95728], [6.395504, 1.535, 22.827327], [9.85165, 1.535, 27.697374], [15.504623, 0.0, 14.149726], [4.033566, 0.0, 19.019773], [7.489712, 0.0, 23.88982], [8.183216, 1.535, 14.098236], [11.639362, 1.535, 18.968283], [15.095508, 1.535, 23.83833], [8.787813, 0.0, 18.986501], [12.243959, 0.0, 23.856548], [15.700105, 0.0, 28.726595], [16.10922, 1.535, 19.037991], [19.565366, 1.535, 23.908038], [2.234929, 1.535, 0.034854], [10.412837, 0.0, 16.037161], [13.868983, 0.0, 20.907208], [17.325129, 0.0, 25.777255], [17.806948, 1.535, 16.115121], [6.335891, 1.535, 20.985168], [9.792037, 1.535, 25.855215], [13.879599, 0.0, 17.099066], [17.335745, 0.0, 21.969113], [5.864688, 0.0, 26.83916], [6.485488, 1.535, 17.021106], [9.941634, 1.535, 21.891153], [13.39778, 1.535, 26.7612]]}, "structure_after_relaxing_A": {"symbols": ["O", "O", "O", "O", "O", "O", "O", "O", "O", "O", "O", "O", "O", "O", "O", "O", "O", "O", "O", "O", "O", "O", "O", "O", "O", "O", "O", "O", "O", "O", "O", "O", "O", "O", "O", "O", "In", "In", "In", "Al", "Al", "Al", "Ga", "Ga", "Ga", "Ga", "Ga", "Ga", "Ga", "Ga", "Ga", "Ga", "Ga", "Ga", "Ga", "Ga", "Ga", "Ga", "Ga", "Ga", "O", "O", "O", "O", "O", "O", "O", "O", "O", "O", "O", "O", "O", "O", "O", "O", "O", "O", "O", "O", "O", "O", "O", "O", "O", "O", "O", "O", "O", "O", "O", "O", "O", "O", "O", "O", "In", "In", "In", "Ga", "Ga", "Ga", "In", "In", "In", "Ga", "Ga", "Ga", "Ga", "Ga", "Ga", "Ga", "Ga", "Ga", "Ga", "Ga", "Ga", "Ga", "Ga", "Ga"], "cell": [[14.927203, 0.0, 0.0], [0.0, 3.07, 0.0], [5.85938, 0.0, 28.743231]], "positions": [[3.153832, -0.0, 1.061439], [6.649374, 0.0, 5.778407], [10.135241, 0.0, 10.486927], [11.052466, 1.535, 0.978003], [14.390711, 1.535, 5.6842], [2.935484, 1.535, 10.40098], [13.286133, -0.0, 0.893074], [1.746417, 0.0, 5.678916], [5.223891, 0.0, 10.393155], [5.746142, 1.535, 1.169601], [9.340065, 1.535, 5.879047], [12.819643, 1.535, 10.602779], [8.259884, -0.0, 1.301557], [11.910012, 0.0, 5.959916], [15.379697, -0.0, 10.672185], [0.781941, 1.535, 1.273325], [4.229703, 1.535, 5.978194], [7.705002, 1.535, 10.699363], [10.248233, -0.0, 3.345895], [13.737954, 0.0, 8.100711], [17.188052, -0.0, 12.821874], [2.518597, 1.535, 3.518519], [5.985641, 1.535, 8.225923], [9.514645, 1.535, 12.914913], [5.015765, -0.0, 3.725061], [8.48488, 0.0, 8.437992], [12.001946, 0.0, 13.184231], [12.746222, 1.535, 3.683905], [16.21039, 1.535, 8.386841], [4.707568, 1.535, 13.136799], [15.111905, 0.0, 3.69473], [3.655655, 0.0, 8.405816], [7.070583, -0.0, 13.138796], [7.4462, 1.535, 3.685763], [10.947425, 1.535, 8.355856], [14.451207, 1.535, 13.096908], [5.055664, -0.0, -0.038018], [8.5755, 0.0, 4.712223], [12.054421, 0.0, 9.430843], [18.540206, 1.535, 28.658522], [1.107444, 1.535, 4.707011], [4.585042, 1.535, 9.427906], [13.400942, 0.0, 4.701237], [1.936515, 0.0, 9.40203], [5.349866, 0.0, 14.153728], [5.681389, 1.535, 4.723782], [9.16191, 1.535, 9.417056], [12.668462, 1.535, 14.177285], [14.869173, 0.0, 1.824711], [3.382882, 0.0, 6.539373], [6.858266, 0.0, 11.268556], [7.40614, 1.535, 1.848239], [11.033708, 1.535, 6.500205], [14.513118, 1.535, 11.240869], [3.351585, -0.0, 2.920154], [6.820223, 0.0, 7.64225], [10.352224, 0.0, 12.354107], [11.133471, 1.535, 2.834382], [14.583849, 1.535, 7.538937], [3.104786, 1.535, 12.259522], [13.632824, 0.0, 15.246033], [17.06424, 0.0, 20.109387], [5.580778, -0.0, 24.9821], [6.307053, 1.535, 15.167436], [9.882021, 1.535, 20.048994], [13.342107, 1.535, 24.914055], [8.734242, 0.0, 15.188025], [12.258767, 0.0, 19.994076], [15.711079, -0.0, 24.863207], [16.261561, 1.535, 15.394675], [4.680032, 1.535, 20.268473], [8.126701, 1.535, 25.122244], [3.875148, 0.0, 15.458968], [7.168691, 0.0, 20.385694], [10.624419, -0.0, 25.248207], [11.211772, 1.535, 15.446464], [14.683096, 1.535, 20.315664], [18.136769, 1.535, 25.177395], [5.666492, 0.0, 17.650724], [9.108834, 0.0, 22.490627], [12.575429, -0.0, 27.342388], [13.06163, 1.535, 17.688588], [16.521632, 1.535, 22.560657], [19.924858, 1.535, 27.453464], [15.486955, 0.0, 18.018622], [18.945961, 0.0, 22.882245], [7.430982, -0.0, 27.719541], [8.127847, 1.535, 17.730567], [11.597493, 1.535, 22.607848], [15.083248, 1.535, 27.462185], [10.68234, 0.0, 17.897942], [14.140488, 0.0, 22.766934], [17.644333, 0.0, 27.61961], [17.895213, 1.535, 17.916855], [6.395504, 1.535, 22.827327], [9.813965, 1.535, 27.663329], [15.545392, 0.0, 14.18146], [4.033566, 0.0, 19.019773], [7.482859, -0.0, 23.880038], [8.068502, 1.535, 14.182078], [11.639362, 1.535, 18.968283], [15.091734, 1.535, 23.830968], [8.780199, -0.0, 18.977703], [12.243959, 0.0, 23.856548], [15.756383, 0.0, 28.700098], [16.115433, 1.535, 19.024634], [19.565366, 1.535, 23.908038], [2.200955, 1.535, -0.012756], [10.388005, -0.0, 16.039554], [13.868983, 0.0, 20.907208], [17.323281, -0.0, 25.764127], [17.94912, 1.535, 16.055225], [6.335891, 1.535, 20.985168], [9.782851, 1.535, 25.821291], [13.877887, 0.0, 17.111215], [17.335745, 0.0, 21.969113], [5.806038, -0.0, 26.839821], [6.464108, 1.535, 17.012036], [9.941634, 1.535, 21.891153], [13.417912, 1.535, 26.754967]]}}, "run_times": ["r²SCAN relaxation of a strained layer in the DFT code, 2 runs (20 atoms): 52 to 62 s each on 16 vCPUs (Intel Xeon).", "r²SCAN bands and permittivity of a strained layer in the DFT code, 2 runs (20 atoms): 105 to 164 s each on 16 vCPUs (Intel Xeon).", "r²SCAN, HSE06, dielectric-dependent hybrid and spin–orbit levels of a strained layer in the DFT code, 2 runs (20 atoms): 40 to 74 s each on 16 vCPUs (AMD EPYC, Intel Xeon).", "r²SCAN relaxation of the superlattice (120 atoms): 127 s on 16 vCPUs (Intel Xeon)."]}